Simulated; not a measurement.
{"formula": "CoIrSe6", "space_group": "P-1", "property": "relaxed structure and formation energy", "method": {"name": "r²SCAN", "program": "dft", "known_error": "On compounds other than oxides and halides in our tests, it missed measured formation enthalpies by 0.06 eV per atom and volumes by 1.6% on average. Its competing phases and elements may have used any of our builds. Put on one zero, their energies agreed within 0.13 meV per atom in nine of ten, but about one magnetic run in fifty ended in another state."}, "notes": ["A learned potential took the relaxation's first steps, and DFT finished it. No distortion of lower symmetry was looked for, except any that an order of spins or orbitals brings, so the crystal may be unstable against one.", "The values with spin–orbit coupling rest on a further run, with no atom moved. All the others leave it out.", "The hull is built from a list of measured and predicted phases of these elements, in the same method. Most of those were relaxed by a learned potential and then loosely by DFT, which in a few left the potential's cell as it was.", "In our tests the cohesive energies of 22 transition metals missed by 0.4 eV per atom on average, and a compound carries its elements' errors in proportion.", "A label such as Se1 counts that element's sites, in the structure's order.", "The formation energy is relative to ferromagnetic fcc Co (lower in r²SCAN than its usual form), fcc Ir and trigonal Se.", "Our list of phases has no other structure of this formula, so none was compared."], "caution": "Some of these results are doubtful; see the notes after them.", "structure": {"cell": {"a": 5.864, "b": 5.943, "c": 6.051, "alpha": 118.65, "beta": 115.04, "gamma": 93.7}, "sites": [["Co", "1a", 0, 0, 0], ["Ir", "1e", 0.5, 0.5, 0], ["Se", "2i", 0.1842, 0.7053, 0.133], ["Se", "2i", 0.2933, 0.4136, 0.4949], ["Se", "2i", 0.2952, 0.0343, 0.8425]], "relaxed_in": "r²SCAN", "before_relaxation": {"source": "a calculated one from the Alexandria database", "space_group": "P-1", "cell": {"a": 5.915, "b": 5.976, "c": 6.081, "alpha": 118.98, "beta": 115.48, "gamma": 93.25}, "sites": [["Co", "1a", 0, 0, 0], ["Ir", "1e", 0.5, 0.5, 0], ["Se", "2i", 0.187, 0.7086, 0.1371], ["Se", "2i", 0.2892, 0.4159, 0.4937], ["Se", "2i", 0.2919, 0.0336, 0.8404]]}}, "values": {"formation_energy_eV_per_atom": -0.207, "energy_above_hull_meV_per_atom": 82, "cohesive_energy_eV_per_atom": 3.58, "band_gap_eV": 0.0, "states_at_fermi_level_per_eV_per_atom": 0.07, "unenhanced_sommerfeld_coefficient_mJ_per_K2_per_mol_of_atoms": 0.16, "density_g_per_cm3": 7.62, "volume_Å3_per_atom": 19.74, "magnetic_order": "none", "formation_energy_with_spin_orbit_eV_per_atom": -0.205, "band_gap_with_spin_orbit_eV": 0.0, "states_at_fermi_level_with_spin_orbit_per_eV_per_atom": 0.07, "dimensions_of_bonding": 3, "is_polar": false, "nearest_neighbours_Å": {"Co–Se": 2.34, "Ir–Se": 2.47}, "neighbours": {"Co": "6 Se (2 at 2.34, 2 at 2.40 and 2 at 2.45 Å) [CoSe₆ octahedron, angles 86 to 94°]", "Ir": "6 Se (2 at 2.47, 2 at 2.49 and 2 at 2.52 Å) [IrSe₆ octahedron, angles 82 to 98°]", "Se1": "1 Co at 2.40 Å, 1 Se at 2.41 Å and 1 Ir at 2.49 Å", "Se2": "1 Co at 2.45 Å, 1 Ir at 2.52 Å and 1 Se at 2.54 Å", "Se3": "1 Co at 2.34 Å, 1 Ir at 2.47 Å and 1 Se at 2.56 Å"}, "lowest_mixture_of_other_formulas": [{"formula": "Ir3Se8", "space_group": "R-3", "share_of_atoms": 0.458, "formation_energy_eV_per_atom": -0.354, "structure_is_from": "the Materials Project"}, {"formula": "CoSe2", "space_group": "Pnnm", "share_of_atoms": 0.375, "formation_energy_eV_per_atom": -0.335, "structure_is_from": "the Materials Project"}, {"formula": "Se", "share_of_atoms": 0.167}], "energy_above_that_mixture_meV_per_atom": 82}, "notes_on_the_results": {"notes": ["The states at the Fermi level are averaged over about 0.1 eV. Its bands overlap so little that this average may be what gives it most of them, so they and the Sommerfeld coefficient are only rough.", "Through its 6 Se, Co shares corners with 6 Ir. Through its 6 Se, Ir shares corners with 6 Co.", "No lower state came from starting with parallel or opposed spins.", "It has no gap, as the valence and conduction bands overlap, by at least 0.15 eV.", "With spin–orbit coupling it has no gap, as the valence and conduction bands overlap by at least 0.13 eV. Without it there is none, as they overlap by at least 0.15 eV. The two overlaps come from different k-points, so a change in them needn't all be the coupling's.", "Its bands, in r²SCAN, touch or overlap only slightly, and that functional can close a real gap."]}, "run_times": {"relaxation_and_ground_state": ["The learned potential PET-OMat, first guess at the structure, which DFT may not use (8 atoms): 9 s on 4 vCPUs (AMD EPYC).", "r²SCAN single point, 2 runs (8 atoms): 17 s (6×6×6 k-mesh, light settings) and 21 s (4×4×4 k-mesh, spin-polarised) on 4 vCPUs (Intel Xeon).", "r²SCAN single point, 15 runs: from 9 s (8 atoms, 6×6×6 k-mesh, spin-polarised, light settings) to 38 s (16 atoms, 108 k-points, spin-polarised, light settings) on 16 vCPUs (AMD EPYC), summing to 5.1 min.", "r²SCAN relaxation (8 atoms, 252 k-points, 8 steps): 18 s on 16 vCPUs (AMD EPYC).", "r²SCAN single point with band energies, 3 runs (8 atoms, 294 k-points): from 10 s (bands at 30 k-points) to 21 s (bands at 722 k-points) on 16 vCPUs (AMD EPYC), summing to 41 s.", "r²SCAN single point with density of states (8 atoms, 5×5×5 k-mesh, 10×10×10 k-mesh for the density of states): 18 s on 16 vCPUs (AMD EPYC).", "r²SCAN+SOC single point with density of states (8 atoms, 5×5×5 k-mesh, 10×10×10 k-mesh for the density of states): 3.4 min on 16 vCPUs (AMD EPYC).", "r²SCAN+SOC single point with band energies (8 atoms, 5×5×5 k-mesh, bands at 15 k-points): 17 s on 16 vCPUs (AMD EPYC).", "Together these used 2.7 vCPU-hours."]}}